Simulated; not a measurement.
{"formula": "Pd2InO4", "space_group": "I4_1/a", "property": "relaxed structure and formation energy", "method": {"name": "r²SCAN", "program": "dft", "known_error": "On oxides and halides in our tests, it missed measured formation enthalpies by 0.07 eV per atom and volumes by 1% on average. Its competing phases and elements may have used any of our builds. Put on one zero, their energies agreed within 0.13 meV per atom in nine of ten, but about one magnetic run in fifty ended in another state."}, "notes": ["A learned potential took the relaxation's first steps, and DFT finished it. No distortion of lower symmetry was looked for, except any that an order of spins or orbitals brings, so the crystal may be unstable against one.", "The hull is built from a list of measured and predicted phases of these elements, in the same method. Most of those were relaxed by a learned potential and then loosely by DFT, which in a few left the potential's cell as it was.", "In our tests the cohesive energies of 22 transition metals missed by 0.4 eV per atom on average, and a compound carries its elements' errors in proportion.", "The states at the Fermi level are averaged over about 0.1 eV.", "The formation energy is relative to fcc Pd (ferromagnetic in r²SCAN, unlike the real metal; the moments lower that metal by about 10 meV per Pd atom), tetragonal In and O₂ molecules.", "Our list of phases has no other structure of this formula, so none was compared."], "values": {"formation_energy_eV_per_atom": -1.017, "energy_above_hull_meV_per_atom": 32, "cohesive_energy_eV_per_atom": 4.15, "band_gap_eV": 0.0, "states_at_fermi_level_per_eV_per_atom": 0.19, "unenhanced_sommerfeld_coefficient_mJ_per_K2_per_mol_of_atoms": 0.45, "density_g_per_cm3": 8.19, "volume_Å3_per_atom": 11.34, "magnetic_order": "none", "dimensions_of_bonding": 3, "is_polar": false, "nearest_neighbours_Å": {"Pd–O": 1.99, "In–O": 2.19}, "neighbours": {"Pd": "4 O (2 at 1.99 and 2 at 2.01 Å) and 2 Pd at 2.82 Å [PdO₄ square, angles 82 to 98°]", "In": "8 O (4 at 2.19 and 4 at 2.46 Å)", "O": "2 Pd at 1.99 and 2.01 Å and 2 In at 2.19 and 2.46 Å"}, "shortest_distances_of_other_pairs_Å": {"Pd–In": 3.39, "In–In": 3.77}, "lowest_mixture_of_other_formulas": [{"formula": "Pd6InO8", "space_group": "Fm-3m", "share_of_atoms": 0.584, "formation_energy_eV_per_atom": -0.805, "structure_is_by_analogy": true}, {"formula": "Pd2In2O7", "space_group": "Fd-3m", "share_of_atoms": 0.286, "formation_energy_eV_per_atom": -1.183, "structure_is_from": "Alexandria"}, {"formula": "In2O3", "space_group": "Ia-3", "share_of_atoms": 0.13, "formation_energy_eV_per_atom": -1.851, "structure_is_from": "the Materials Project"}], "energy_above_that_mixture_meV_per_atom": 32}, "structure": {"origin_choice": 2, "cell": {"a": 5.64, "c": 9.983}, "sites": [["Pd", "8c", 0, 0, 0], ["In", "4b", 0, 0.25, 0.625], ["O", "16f", 0.1692, 0.0653, 0.827]], "relaxed_in": "r²SCAN", "before_relaxation": {"source": "a calculated one, made by putting other elements into a structure from the Materials Project or the Crystallography Open Database and relaxing it with the learned potential PET-OMat", "space_group": "I4_1/a", "origin_choice": 2, "cell": {"a": 5.709, "c": 10.114}, "sites": [["Pd", "8c", 0, 0, 0], ["In", "4b", 0, 0.25, 0.625], ["O", "16f", 0.1692, 0.0627, 0.828]]}}, "notes_on_the_results": {"notes": ["Through its 4 O, Pd shares edges with 2 In, and corners with 4 Pd (Pd–O–Pd 106°) and 4 In. Through its 8 O, In shares edges with 4 Pd and 4 In, and corners with 8 Pd.", "No lower state came from starting with parallel or opposed spins. The relaxation ended with a net 0.20 μB in its cell of 14 atoms, which counts as only a trace, so the final run had no spin.", "Its electrons could fill whole bands, but these overlap the next by at least 1.30 eV."]}, "run_times": {"relaxation_and_ground_state": ["The learned potential PET-MAD, first guess at the structure, which DFT may not use (14 atoms): 16 s on 4 vCPUs (AMD EPYC).", "r²SCAN single point, 11 runs: from 4 s (14 atoms, 5×5×5 k-mesh, light settings) to 38 s (28 atoms, 64 k-points, spin-polarised, light settings) on 4 vCPUs, summing to 3.0 min.", "r²SCAN relaxation, 2 runs (14 atoms, 245 k-points, spin-polarised, 5 steps): 16 to 23 s each on 4 vCPUs.", "r²SCAN single point with band energies (14 atoms, 300 k-points, bands at 242 k-points): 68 s on 4 vCPUs (Intel Xeon Platinum 8259CL).", "Together these used 20 vCPU-minutes."]}}